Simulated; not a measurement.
{"formula": "CaAuBi", "space_group": "F-43m", "property": "dilute substitutional solute", "of": {"solute": "Si"}, "method": {"name": "r²SCAN+rVV10 supercell, relaxed in a fixed cell and corrected for its strain", "program": "dft", "known_error": "In pure non-magnetic metals, plain r²SCAN missed 22 measured heats of solution by 0.13 eV on average and up to 0.5, 32 changes of volume by 0.6 Å³ and up to 3.8, with transition metals' the worst, and 18 bindings with a vacancy by 0.07 eV and up to 0.2, and all three heats at saturation were 0.3 to 0.7 eV too high; no compound was checked."}, "notes": ["One atom of Si took the place of one of Bi or Ca or Au in a supercell of 48 atoms that repeats every 11.9 Å, and the atoms were relaxed in the fixed cell. Each of three unlike sites was calculated.", "The values leave out spin–orbit coupling."], "caution": "Some of these results are doubtful; see the notes after them.", "values": {"replaces": "Bi", "heat_of_solution_from_its_element_eV": 0.02, "chemical_potential_of_the_replaced_atom_for_that_heat_from_its_element_eV": -0.56, "heat_of_solution_at_saturation_eV": 0.43, "change_of_volume_Å3_per_solute_atom": -13.8}, "structure": {"cell": {"a": 6.866}, "sites": [["Ca", "4a", 0, 0, 0], ["Au", "4c", 0.25, 0.25, 0.25], ["Bi", "4b", 0.5, 0.5, 0.5]], "relaxed_in": "r²SCAN+rVV10", "starting_structure": "a measured one from the Crystallography Open Database"}, "ground_state": {"method": "r²SCAN+rVV10", "program": "dft", "energy_above_hull_meV_per_atom": 0, "magnetic_order": "none"}, "notes_on_the_results": {"notes": ["Its heat of solution on Bi is 0.02 eV, counted from Si (space group Fd-3m). That is for the growth of the host that favours the solute most, with a chemical potential, counted from the element at 0 K, of −0.56 eV for Bi, in equilibrium with solid Ca₅AuBi₃ from our own calculations and solid CaAu₂ from the Materials Project. The heat would be 1.30 eV on Ca and 2.39 eV on Au, in the growth that favours each. So those differences needn't be site preferences. The Si prefers the site of Bi to that of Ca by 2.16 eV where the host is grown poorest in Bi, the site of Bi to that of Ca by 0.72 eV where it is poorest in Ca, and the site of Bi to that of Ca by 1.28 eV where it is poorest in Au. At saturation the heat on Bi is 0.43 eV, with chemical potentials, counted from the elements at 0 K, of −0.32 eV for Si and −0.48 eV for Bi, in equilibrium with solid CaAuSi from OQMD. That heat depends on how stable solid CaAuSi really is, for which only a predicted structure was used. The higher the heat at saturation, the less dissolves.", "With the Si on Bi, relaxing moves the nearest atoms: 4 Au by 0.40 Å inwards; 6 Ca by 0.02 Å outwards. The Si stays on the site, and as nearest neighbours has 4 Au at 2.57 Å and 6 Ca at 3.46 Å. By the cell's stress and the host's bulk modulus, each atom of Si would shrink the crystal by 13.8 Å³, or 51% of a mean atom's volume. For the fixed cell's strain, 0.02 eV has been taken off its energy there. This state has no moments, and no run started with one on the solute.", "On Ca the Si would change the volume by −6.6 Å³, and has 4 Au at 2.57 Å and 6 Bi at 3.50 Å. On Au it would change the volume by +9.6 Å³, ends 0.57 Å off the site, and has 4 Ca at 2.85 to 3.03 Å and 3 Bi at 2.85 Å.", "No site between the atoms was calculated. Each cell was relaxed again after the Si had been pushed 0.3 Å off its place, so that no symmetry could hold it. That lowered the cell's energy by 0.15 eV for the lone Si on Au, and the results above are for that form. A lower form may still have been missed. Zero-point motion and the entropy of vibrations are left out.", "The remaining notes are on the crystal's structure and ground state.", "Learned potentials relaxed some other structures of this formula and put them higher, and DFT didn't calculate them, so one may still be lower."]}, "run_times": {"this_property": ["Choice of a supercell: 4 s on 16 vCPUs (AMD EPYC).", "r²SCAN+rVV10 single point, 3 runs (3 atoms, 2,000 k-points): 8 to 9 s each on 4 vCPUs (AMD EPYC), summing to 25 s.", "r²SCAN+rVV10 single point, 4 runs (48 atoms, 5×5×5 k-mesh): 62 s to 4.6 min each on 16 vCPUs (AMD EPYC), summing to 8.0 min.", "r²SCAN+rVV10 relaxation in a fixed cell, 10 runs (48 atoms, 3×3×3 k-mesh): from 16 s (3 steps) to 3.2 min (7 steps) on 16 vCPUs (AMD EPYC), summing to 12 min.", "Together these used 5.3 vCPU-hours.", "Its runs, timed or not, include those on the perfect crystal, but not any shared ones behind its elements' energies and its competing phases."]}}